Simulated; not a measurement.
{"material": "amorphous AlTaO₄ on Ge", "family": "amorphous insulators on silicon, germanium and other cubic channels", "design": {"channel": "Ge", "host": "Ta", "guest": "Al", "share": 0.5, "nitrogen": 0}, "what": "one cell of amorphous AlTaO₄", "formula": "Al18Ta18O72", "method": "Quenched from the melt with the learned potential PET-MAD, which also gave the vibrations, and relaxed with its cell in r²SCAN (our DFT code). The gap with vibrations is from one snapshot, so its difference from the gap at rest is noisy. A gap is at Γ. It passes over one filled level for every 20 anions, and up to as many empty ones that are spread over fewer than ten atoms. The optical permittivity is from r²SCAN in VASP.", "check_against_measurements": {"summary": "This method failed its check, against internal photoemission from one group on 12 channels and photoemission from seven groups on silicon. Between channels, a change in the insulator's conduction edge over the channel's valence edge was 0.68 eV off (root mean square), where 0.5 was allowed and predicting no change gives 0.70. A change of insulator was 0.69 eV off for electrons, against 0.64, and 0.87 for holes, against 0.92. Without silica, both were about twice as far off as predicting no change. Against internal photoemission, the conduction edges of insulators other than silica lay 0.5 eV too low on silicon, on average, and 0.5 eV too high on germanium. Barriers for holes were 0.7 eV too high on average, and Al₂O₃'s and HfO₂'s on silicon 0.9 to 2.3 eV too high. Nine of the alloy channels weren't compared, SiGe among them. The channel's gap, which the barrier for electrons subtracts, is unchecked, as are the density, the permittivity and the bonds.", "properties": {}}, "caveats": ["By our own rule, a cell is partly crystallised if its cations' strongest Bragg peak is over half a perfect crystal's. Glassy ones have 0.15 to 0.4 of it, and some lie between.", "The hybrid's gaps of these glasses can miss those of real films by about 2 eV either way. Silica's is 9.9 eV against a measured 8.9 (Afanas'ev and Stesmans, 2000)."], "quench_ps": 13.8, "partly_crystallised": false, "density_g_cm3": 4.887, "optical_permittivity_zz": 2.973, "gap_ev": {"r2scan": 4.272, "hse06": 5.432, "dielectric_dependent_pbe0": 7.056, "dielectric_dependent_pbe0_with_vibrations": 7.119}, "cations": {"Al": {"anions_around": 4.167, "median_bond_angstrom": 1.773}, "Ta": {"anions_around": 5.167, "median_bond_angstrom": 1.913}}, "largest_force_left_ev_angstrom": 0.031, "structure_from_learned_potential": {"lattice_angstrom": [[11.909, 0.0, 0.0], [0.0, 11.909, 0.0], [0.0, 0.0, 11.909]], "sites_fractional": [["O", 0.1603, 0.6487, 0.4364], ["O", 0.5117, 0.321, 0.538], ["Al", 0.1261, 0.079, 0.6869], ["O", 0.4337, 0.7733, 0.7316], ["O", 0.2244, 0.8209, 0.8422], ["O", 0.8675, 0.347, 0.7494], ["O", 0.0555, 0.9504, 0.6659], ["O", 0.0465, 0.1705, 0.7807], ["O", 0.0782, 0.9703, 0.2247], ["Ta", 0.933, 0.9075, 0.5841], ["O", 0.2617, 0.9133, 0.049], ["Ta", 0.6056, 0.0757, 0.79], ["O", 0.5824, 0.7461, 0.5679], ["O", 0.5166, 0.5647, 0.6881], ["O", 0.0733, 0.3263, 0.6159], ["O", 0.261, 0.5405, 0.2865], ["O", 0.6894, 0.1518, 0.4555], ["O", 0.8402, 0.4372, 0.4992], ["Ta", 0.9191, 0.6727, 0.6988], ["O", 0.0532, 0.2049, 0.0305], ["O", 0.1164, 0.1869, 0.3556], ["O", 0.4419, 0.3799, 0.3096], ["Ta", 0.0258, 0.5867, 0.4668], ["Al", 0.8291, 0.6767, 0.257], ["Ta", 0.1993, 0.2211, 0.0708], ["Al", 0.413, 0.3902, 0.4544], ["O", 0.4661, 0.0968, 0.853], ["O", 0.2376, 0.1099, 0.1716], ["Ta", 0.9261, 0.9542, 0.2016], ["O", 0.9283, 0.6194, 0.3501], ["Ta", 0.6929, 0.5245, 0.0433], ["Ta", 0.3245, 0.7041, 0.8332], ["Ta", 0.3406, 0.437, 0.2072], ["Al", 0.8028, 0.429, 0.6375], ["Al", 0.9112, 0.4515, 0.1227], ["O", 0.856, 0.0507, 0.6021], ["O", 0.6663, 0.4195, 0.6891], ["O", 0.8841, 0.8056, 0.2085], ["O", 0.4034, 0.9646, 0.2363], ["Al", 0.6161, 0.266, 0.0403], ["O", 0.9133, 0.2295, 0.4393], ["O", 0.6029, 0.1858, 0.6676], ["Ta", 0.4188, 0.645, 0.5959], ["Al", 0.5589, 0.178, 0.5172], ["O", 0.6732, 0.5131, 0.8907], ["O", 0.9624, 0.7404, 0.5467], ["O", 0.836, 0.4099, 0.9984], ["Al", 0.651, 0.5703, 0.7557], ["Al", 0.4135, 0.9943, 0.3828], ["O", 0.0669, 0.4026, 0.8439], ["Al", 0.5799, 0.8015, 0.7137], ["O", 0.1486, 0.1303, 0.5517], ["O", 0.3694, 0.7504, 0.4706], ["Al", 0.552, 0.3321, 0.6831], ["O", 0.0505, 0.4261, 0.4187], ["O", 0.7966, 0.5761, 0.6847], ["O", 0.2567, 0.9877, 0.3827], ["O", 0.4095, 0.7069, 0.9632], ["Ta", 0.215, 0.9715, 0.9028], ["Ta", 0.2535, 0.9504, 0.2041], ["O", 0.2444, 0.038, 0.7624], ["O", 0.6914, 0.1607, 0.0999], ["O", 0.22, 0.7977, 0.2623], ["O", 0.4681, 0.2585, 0.0301], ["O", 0.2941, 0.6227, 0.6893], ["O", 0.6597, 0.7131, 0.7888], ["Ta", 0.0775, 0.5354, 0.9168], ["Al", 0.906, 0.3705, 0.3865], ["O", 0.7014, 0.0237, 0.8989], ["O", 0.6276, 0.3999, 0.1025], ["O", 0.4416, 0.323, 0.7798], ["O", 0.2224, 0.3392, 0.1745], ["O", 0.0658, 0.9966, 0.9214], ["Ta", 0.1336, 0.2876, 0.4757], ["O", 0.7048, 0.7137, 0.332], ["Al", 0.7988, 0.3158, 0.8852], ["Al", 0.0131, 0.3108, 0.7429], ["O", 0.6011, 0.6418, 0.0854], ["Al", 0.9971, 0.128, 0.9175], ["O", 0.4023, 0.5123, 0.0886], ["Al", 0.7744, 0.0931, 0.006], ["O", 0.2208, 0.5908, 0.9032], ["O", 0.997, 0.9816, 0.4465], ["O", 0.2639, 0.3207, 0.9532], ["O", 0.8365, 0.0388, 0.2978], ["Ta", 0.8329, 0.0977, 0.4489], ["O", 0.5391, 0.9063, 0.3959], ["O", 0.9834, 0.643, 0.8448], ["Ta", 0.3892, 0.2385, 0.9006], ["O", 0.8849, 0.0109, 0.0624], ["O", 0.7772, 0.8974, 0.4796], ["O", 0.4059, 0.534, 0.4852], ["O", 0.45, 0.1059, 0.4637], ["O", 0.6592, 0.2627, 0.8929], ["O", 0.5942, 0.9474, 0.7061], ["O", 0.8201, 0.5768, 0.1419], ["Al", 0.1295, 0.053, 0.4203], ["O", 0.8619, 0.1817, 0.9183], ["O", 0.8979, 0.3796, 0.2444], ["Al", 0.4558, 0.6522, 0.0936], ["O", 0.015, 0.5612, 0.6287], ["O", 0.2778, 0.3372, 0.4742], ["O", 0.0376, 0.5075, 0.064], ["Ta", 0.3012, 0.692, 0.34], ["O", 0.2765, 0.1183, 0.9586], ["O", 0.8692, 0.8226, 0.712], ["Ta", 0.6513, 0.814, 0.4398], ["O", 0.4165, 0.6916, 0.2314]]}, "structure_after_r2scan": {"lattice_angstrom": [[12.094, 0.058, 0.282], [0.058, 11.85, 0.099], [0.282, 0.099, 11.612]], "sites_fractional": [["O", 0.163, 0.6295, 0.431], ["O", 0.5121, 0.3213, 0.5281], ["Al", 0.122, 0.0787, 0.6984], ["O", 0.4285, 0.7662, 0.7229], ["O", 0.2214, 0.8224, 0.842], ["O", 0.8684, 0.3585, 0.7487], ["O", 0.0471, 0.9531, 0.6795], ["O", 0.0396, 0.1675, 0.7925], ["O", 0.0738, 0.951, 0.2099], ["Ta", 0.9321, 0.9114, 0.5939], ["O", 0.2744, 0.9074, 0.0493], ["Ta", 0.6074, 0.0729, 0.7867], ["O", 0.5854, 0.7419, 0.5681], ["O", 0.518, 0.5489, 0.6797], ["O", 0.0718, 0.3279, 0.6213], ["O", 0.2853, 0.5254, 0.2744], ["O", 0.6792, 0.138, 0.4468], ["O", 0.8593, 0.4544, 0.4928], ["Ta", 0.9144, 0.6724, 0.7017], ["O", 0.0496, 0.21, 0.0427], ["O", 0.1119, 0.1914, 0.3621], ["O", 0.4525, 0.3668, 0.297], ["Ta", 0.0228, 0.5814, 0.4602], ["Al", 0.8314, 0.6851, 0.2535], ["Ta", 0.1944, 0.2169, 0.076], ["Al", 0.4163, 0.391, 0.4423], ["O", 0.4772, 0.1004, 0.8704], ["O", 0.2244, 0.0997, 0.176], ["Ta", 0.9278, 0.9572, 0.1796], ["O", 0.9353, 0.633, 0.3418], ["Ta", 0.6993, 0.527, 0.0414], ["Ta", 0.3165, 0.7013, 0.8339], ["Ta", 0.3589, 0.4193, 0.1863], ["Al", 0.8108, 0.4359, 0.6327], ["Al", 0.9099, 0.4572, 0.1274], ["O", 0.8414, 0.0471, 0.6087], ["O", 0.6731, 0.4129, 0.6755], ["O", 0.8748, 0.8125, 0.1855], ["O", 0.3997, 0.962, 0.236], ["Al", 0.6075, 0.2703, 0.0575], ["O", 0.8947, 0.2271, 0.4466], ["O", 0.5964, 0.1844, 0.6624], ["Ta", 0.422, 0.6399, 0.5927], ["Al", 0.5504, 0.174, 0.5111], ["O", 0.6906, 0.4894, 0.8827], ["O", 0.965, 0.7466, 0.5498], ["O", 0.8421, 0.4249, 0.0003], ["Al", 0.6477, 0.5592, 0.7523], ["Al", 0.4074, 0.9911, 0.3845], ["O", 0.0638, 0.4003, 0.8515], ["Al", 0.573, 0.7927, 0.7175], ["O", 0.1503, 0.1316, 0.5596], ["O", 0.3701, 0.7474, 0.4703], ["Al", 0.5528, 0.3372, 0.6722], ["O", 0.0554, 0.4203, 0.4111], ["O", 0.7915, 0.5812, 0.6815], ["O", 0.2496, 0.9843, 0.3872], ["O", 0.4032, 0.7118, 0.9587], ["Ta", 0.2219, 0.9739, 0.9077], ["Ta", 0.2533, 0.9392, 0.2083], ["O", 0.2453, 0.0403, 0.761], ["O", 0.6786, 0.1573, 0.1102], ["O", 0.2274, 0.785, 0.2677], ["O", 0.4592, 0.2761, 0.0522], ["O", 0.297, 0.6136, 0.6883], ["O", 0.6395, 0.698, 0.7988], ["Ta", 0.0728, 0.5353, 0.9202], ["Al", 0.9144, 0.3638, 0.387], ["O", 0.7147, 0.0359, 0.8863], ["O", 0.6315, 0.407, 0.1123], ["O", 0.4494, 0.3262, 0.7827], ["O", 0.2285, 0.333, 0.1764], ["O", 0.0773, 0.0026, 0.939], ["Ta", 0.1416, 0.291, 0.4809], ["O", 0.706, 0.7186, 0.3297], ["Al", 0.7877, 0.3399, 0.886], ["Al", 0.0075, 0.309, 0.7538], ["O", 0.6063, 0.649, 0.0631], ["Al", 0.9844, 0.1267, 0.9396], ["O", 0.4178, 0.5127, 0.0717], ["Al", 0.7654, 0.1176, 0.9974], ["O", 0.2153, 0.5894, 0.9058], ["O", 0.9966, 0.9866, 0.4543], ["O", 0.2662, 0.3222, 0.953], ["O", 0.8501, 0.0382, 0.2916], ["Ta", 0.8233, 0.0904, 0.4488], ["O", 0.5367, 0.9091, 0.3968], ["O", 0.9769, 0.6409, 0.8483], ["Ta", 0.3966, 0.2445, 0.911], ["O", 0.8882, 0.0352, 0.0411], ["O", 0.7746, 0.9027, 0.4756], ["O", 0.409, 0.537, 0.4683], ["O", 0.4404, 0.1043, 0.4649], ["O", 0.6587, 0.2653, 0.9091], ["O", 0.5885, 0.9392, 0.7137], ["O", 0.8151, 0.5792, 0.1475], ["Al", 0.1272, 0.057, 0.4292], ["O", 0.8623, 0.2098, 0.9234], ["O", 0.8976, 0.3736, 0.2447], ["Al", 0.4622, 0.6535, 0.0829], ["O", 0.0099, 0.5605, 0.6266], ["O", 0.2842, 0.3392, 0.4756], ["O", 0.0364, 0.5153, 0.0741], ["Ta", 0.3115, 0.6755, 0.3404], ["O", 0.2834, 0.1213, 0.9616], ["O", 0.8588, 0.8207, 0.7203], ["Ta", 0.6513, 0.8203, 0.4381], ["O", 0.4256, 0.6904, 0.2259]]}, "run_times": ["r²SCAN and HSE06 on the channel's crystal in our DFT code (8 atoms): 44 s on 16 vCPUs (Intel Xeon).", "melt, quench and vibrations of the glass with PET-MAD, 6 runs (108 atoms): 1,697 to 1,790 s each on 4 vCPUs (AMD EPYC).", "r²SCAN relaxation of the glass in our DFT code, 6 runs (108 atoms): 125 to 575 s each on 16 vCPUs (AMD EPYC).", "levels of the glass in our DFT code, once with HSE06 and twice with dielectric-dependent PBE0, 6 runs (108 atoms): 189 to 618 s each on 16 vCPUs (AMD EPYC, Intel Xeon).", "melt and quench of the insulator on the channel with PET-MAD, 10 runs (236 atoms): 1,163 to 2,434 s each on 16 vCPUs (AMD EPYC).", "r²SCAN relaxation of the stack in our DFT code, 10 runs (236 atoms): 237 to 800 s each on 16 vCPUs (AMD EPYC, Intel Xeon)."]}